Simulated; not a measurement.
{"formula": "Sr2AuIn5", "space_group": "Cmcm", "property": "Mössbauer parameters", "of": {"nucleus": "197Au"}, "method": {"name": "r²SCAN", "program": "dft", "known_error": "Those of linear gold(I) were 11 to 38% too small, and those of square-planar gold(III) up to 1.9 mm/s off, most of all where the measured one is near zero."}, "notes": ["Spin–orbit coupling is left out, which can move the gradients at and beside Au and In. In our tests it moved some heavy elements' by next to nothing, and Bi's in Bi₂Se₃ by over half.", "The line was fitted to shifts from −1.47 to +2.45 mm/s, so one outside that range may be further off."], "structure": {"cell": {"a": 4.78, "b": 18.418, "c": 10.229}, "sites": [["Sr", "4a", 0, 0, 0], ["Sr", "4c", 0, 0.1931, 0.25], ["Au", "4c", 0, 0.5561, 0.25], ["In", "4c", 0, 0.4094, 0.25], ["In", "8f", 0, 0.192, 0.6049], ["In", "8f", 0, 0.357, 0.5321]], "relaxed_in": "r²SCAN", "starting_structure": "a calculated one from the Alexandria database"}, "values": {"sites": {"Au": {"isomer_shift_mm_per_s": null, "quadrupole_splitting_mm_per_s": 3.07, "Vzz_1e21_V_per_m2": 28.9, "asymmetry": 0.13, "Vzz_axis": "along a"}}}, "ground_state": {"method": "r²SCAN", "program": "dft", "energy_above_hull_meV_per_atom": 57, "magnetic_order": "none"}, "notes_on_the_results": {"notes": ["The parameters are for atoms at rest. Velocities are for the γ ray of 77.3 keV. The splitting has the sign of eQVzz, for the ground level's tabulated quadrupole moment Q of +547 mb (Stone, IAEA, INDC(NDS)-0833, 2021).", "At Au the isomer shift comes out as +3.66 mm/s.", "By Löwdin's projections in the DFT code, Au's d orbitals hold 9.67 electrons, and dxy + dx²−y² − (dxz + dyz)/2 − dz² is −0.05, with z along the axis of Vzz. These counts move charge from anions to cations, so they compare only between sites with like neighbours, and to about 0.03 electron. A positive imbalance makes Vzz more positive, but uneven p orbitals, which aren't counted, often outweigh it.", "The isomer shift is against a source in Pt, from the density at the nucleus by a straight line that is fitted to the measured shifts of 12 sites. It misses those by nearly a fifth of their range, so the shift isn't given as a value."]}, "run_times": {"this_property": ["r²SCAN single point with electric field gradients (16 atoms, 540 k-points): 2.6 min on 4 vCPUs (Intel Xeon).", "r²SCAN single point with electric field gradients on a coarser k-mesh as a check (16 atoms, 270 k-points): 65 s on 4 vCPUs (Intel Xeon).", "r²SCAN single point (16 atoms, 270 k-points): 37 s on 16 vCPUs (Intel Xeon).", "Together these used 25 vCPU-minutes."]}}